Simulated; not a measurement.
{"formula": "Sr3GaN3", "space_group": "Pnma", "property": "band gap", "method": {"name": "HSE06, without phonons or spin–orbit coupling, but for the values that name the coupling", "program": "dft", "known_error": "In our tests on 150 semiconductors to which it gave 1 to 4 eV, HSE06 missed the measured gap by 0.3 eV on average, and was up to about 1 eV too narrow in ionic ones."}, "notes": ["Coordinates of k are in the reciprocal axes of the conventional cell."], "values": {"band_gap_eV": 2.07, "gap_type": "direct", "valence_top_at": "Γ", "conduction_bottom_at": "Γ", "least_direct_gap_eV": 2.07, "band_gap_with_spin_orbit_eV": 2.07}, "structure": {"cell": {"a": 11.325, "b": 3.621, "c": 11.705}, "sites": [["Sr", "4c", 0.0866, 0.25, 0.097], ["Sr", "4c", 0.2774, 0.25, 0.3057], ["Sr", "4c", 0.3719, 0.25, 0.0128], ["Ga", "4c", 0.0409, 0.25, 0.7106], ["N", "4c", 0.0412, 0.25, 0.3444], ["N", "4c", 0.0714, 0.25, 0.8755], ["N", "4c", 0.2068, 0.25, 0.639]], "relaxed_in": "r²SCAN", "starting_structure": "a calculated one from the Alexandria database"}, "ground_state": {"method": "r²SCAN", "program": "dft", "energy_above_hull_meV_per_atom": 84, "band_gap_eV": 1.48, "magnetic_order": "none"}, "notes_on_the_results": {"notes": ["The valence bands are as high at a point near k = (0.39, 0, 0), to within 0.01 eV.", "Spin–orbit coupling doesn't change the gap in r²SCAN on this structure, and so is taken not to change HSE06's.", "The remaining notes are on the crystal's structure and ground state.", "The crystal lies 84 meV per atom above another structure of this formula, a measured one (COD 4313275) in space group P6_3/m."]}, "run_times": {"this_property": ["HSE06 single point with band energies (28 atoms, 32 k-points, bands at 3 k-points): 78 s on 32 vCPUs (Intel Xeon).", "r²SCAN+SOC single point with band energies (28 atoms, 24 k-points, with a search for the band edges over many further k-points): 30 s on 16 vCPUs (AMD EPYC).", "Together these used 50 vCPU-minutes.", "Of these, the runs added for a study of the band edges with spin–orbit coupling (methods run: r²SCAN+SOC) used 8.0 vCPU-minutes.", "A calculation may also rest on runs that weren't added for it."]}}